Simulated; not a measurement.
{"formula": "Ca2AuIn", "space_group": "P4/mmm", "property": "Mössbauer parameters", "of": {"nucleus": "197Au"}, "method": {"name": "r²SCAN", "program": "dft", "known_error": "Those of linear gold(I) were 11 to 38% too small, and those of square-planar gold(III) up to 1.9 mm/s off, most of all where the measured one is near zero."}, "notes": ["Spin–orbit coupling is left out, which can move the gradients at and beside Au and In. In our tests it moved some heavy elements' by next to nothing, and Bi's in Bi₂Se₃ by over half.", "The line was fitted to shifts from −1.47 to +2.45 mm/s, so one outside that range may be further off."], "values": {"sites": {"Au": {"isomer_shift_mm_per_s": null, "quadrupole_splitting_mm_per_s": -0.16, "Vzz_1e21_V_per_m2": -1.54, "asymmetry": 0, "Vzz_axis": "along c"}}}, "structure": {"cell": {"a": 3.602, "c": 7.98}, "sites": [["Ca", "2g", 0, 0, 0.2258], ["Au", "1c", 0.5, 0.5, 0], ["In", "1d", 0.5, 0.5, 0.5]], "relaxed_in": "r²SCAN", "starting_structure": "a calculated one, made by putting other elements into a structure from the Materials Project or the Crystallography Open Database and relaxing it with the learned potential PET-OMat"}, "ground_state": {"method": "r²SCAN", "program": "dft", "energy_above_hull_meV_per_atom": 30, "magnetic_order": "none"}, "notes_on_the_results": {"notes": ["The parameters are for atoms at rest. Velocities are for the γ ray of 77.3 keV. The splitting has the sign of eQVzz, for the ground level's tabulated quadrupole moment Q of +547 mb (Stone, IAEA, INDC(NDS)-0833, 2021).", "At Au the isomer shift comes out as +6.59 mm/s.", "At Au, a coarser mesh of k-points changes the quadrupole splitting by 0.02 mm/s.", "By Löwdin's projections in the DFT code, Au's d orbitals hold 9.70 electrons, and dxy + dx²−y² − (dxz + dyz)/2 − dz² is 0.00, with z along the axis of Vzz. These counts move charge from anions to cations, so they compare only between sites with like neighbours, and to about 0.03 electron. A positive imbalance makes Vzz more positive, but uneven p orbitals, which aren't counted, often outweigh it.", "The isomer shift is against a source in Pt, from the density at the nucleus by a straight line that is fitted to the measured shifts of 12 sites. It misses those by nearly a fifth of their range, so the shift isn't given as a value."]}, "run_times": {"this_property": ["r²SCAN single point with electric field gradients (4 atoms, 9,680 k-points): 37 s on 4 vCPUs (Intel Xeon).", "r²SCAN single point with electric field gradients on a coarser k-mesh as a check (4 atoms, 3,584 k-points): 28 s on 4 vCPUs (Intel Xeon).", "r²SCAN single point (4 atoms, 2,028 k-points): 28 s on 4 vCPUs (Intel Xeon).", "Together these used 6.2 vCPU-minutes."]}}